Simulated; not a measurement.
{"formula": "K4U3NbO12", "space_group": "Im-3m", "property": "relaxed structure and formation energy", "method": {"name": "r²SCAN+U (U = 1 eV on uranium)", "program": "dft", "known_error": "On oxides and halides of Ce and uranium in our tests, it missed measured formation enthalpies by 0.04 eV per atom on average."}, "notes": ["A learned potential took the relaxation's first steps, and DFT finished it. No distortion of lower symmetry was looked for, except any that an order of spins or orbitals brings, so the crystal may be unstable against one.", "The values with spin–orbit coupling rest on a further run, with no atom moved and the spins started along c. All the others leave it out.", "The hull is built from a list of measured and predicted phases of these elements, in the same method. Most of those were relaxed by a learned potential and then loosely by DFT, which in a few left the potential's cell as it was.", "The energies of the metals with a U, and of O₂, F₂ and Cl₂, each have a shift that is fitted to measured formation enthalpies.", "A label such as O1 counts that element's sites, in the structure's order.", "The formation energy is relative to bcc K, uranium's fitted energy, bcc Nb and O₂'s fitted energy.", "Our list of phases has no other structure of this formula, so none was compared.", "The moments on uranium are the spins alone, without the orbital moment, which opposes the spin and is usually as large or larger. The real moments on uranium, and their order, may be quite different, or they may vanish.", "Uranium has no stable isotope, so this crystal is radioactive.", "The formation energy isn't corrected for spin–orbit coupling.", "In our tests on UO₂, CeO₂ and CeF₃, the gap in r²SCAN+U was about 1 to 3 eV too narrow (against the measured gaps in Chen and Kaltsoyannis, J. Phys. Chem. C 126, 11426, 2022; Lukens et al., Chemical Science, 2023; and Itoh et al., Journal of Luminescence, 2009).", "With spin–orbit coupling a gap in r²SCAN+U is usually too narrow, so it needn't be nearer the real one than the gap without.", "r²SCAN+U can choose the wrong magnetic order, or give one to a crystal that really has none."], "caution": "Some of these results are doubtful; see the notes after them.", "values": {"formation_energy_eV_per_atom": -3.078, "energy_above_hull_meV_per_atom": 22, "band_gap_eV": 2.46, "density_g_per_cm3": 6.33, "volume_Å3_per_atom": 15.16, "magnetic_order": "antiferromagnetic", "kind_of_order_is_decided_in_this_method": true, "net_moment_μB_per_formula_unit": 0.0, "band_gap_with_spin_orbit_eV": 2.09, "dimensions_of_bonding": 3, "is_polar": false, "nearest_neighbours_Å": {"Nb–O": 2.02, "U–O": 2.12, "K–O": 2.99}, "neighbours": {"K": "12 O at 2.99 Å [KO₁₂ cuboctahedron]", "U": "6 O (4 at 2.12 and 2 at 2.21 Å) [UO₆ octahedron]", "Nb": "6 O at 2.02 Å [NbO₆ octahedron]", "O1": "2 U at 2.12 Å (180° apart) and 4 K at 2.99 Å", "O2": "1 Nb at 2.02 Å, 1 U at 2.21 Å and 4 K at 2.99 Å"}, "shortest_distances_of_other_pairs_Å": {"K–U": 3.67, "K–Nb": 3.67}, "lowest_mixture_of_other_formulas": [{"formula": "KUO3", "space_group": "Pm-3m", "share_of_atoms": 0.75, "formation_energy_eV_per_atom": -3.177, "structure_is_from": "the Materials Project"}, {"formula": "KNbO3", "space_group": "R3m", "share_of_atoms": 0.25, "formation_energy_eV_per_atom": -2.866, "structure_is_from": "the Materials Project"}], "energy_above_that_mixture_meV_per_atom": 22}, "structure": {"cell": {"a": 8.464}, "sites": [["K", "8c", 0.25, 0.25, 0.25], ["U", "6b", 0, 0.5, 0.5], ["Nb", "2a", 0, 0, 0], ["O", "12d", 0.25, 0, 0.5], ["O", "12e", 0.2391, 0, 0]], "relaxed_in": "r²SCAN+U (U = 1 eV on uranium)", "before_relaxation": {"source": "a calculated one from the Alexandria database", "space_group": "Im-3m", "cell": {"a": 8.529}, "sites": [["K", "8c", 0.25, 0.25, 0.25], ["U", "6b", 0, 0.5, 0.5], ["Nb", "2a", 0, 0, 0], ["O", "12d", 0.25, 0, 0.5], ["O", "12e", 0.2407, 0, 0]]}}, "notes_on_the_results": {"notes": ["Through its 6 O, U shares corners with 4 U (U–O–U 180°) and 2 Nb. Through its 6 O, Nb shares corners with 6 U. That count leaves out K.", "Occupations of the f shells' natural orbitals, out of 1 for each spin, with U = 1 eV on uranium: U, majority 1.00, 0.24 × 2, 0.19, 0.08 × 3 and minority 0.18 × 2, 0.15, 0.08 × 3, 0.00. These 5f orbitals are found without spin–orbit coupling, which would mix them, so the real states are combinations of them.", "The electrons with a U may settle in several states, and this is the lowest that a search found in this cell.", "Whether the band gap is direct is left open, since the calculated cell, of 40 atoms, is nearly 8 copies of a smaller one, whose bands it folds together.", "Its band edges weren't searched for again with spin–orbit coupling, so its gap with that may be too wide."]}, "run_times": {"relaxation_and_ground_state": ["The learned potential PET-OMat, first guess at the structure, which DFT may not use (20 atoms): 7 s on 4 vCPUs (AMD EPYC).", "r²SCAN+U single point, 10 runs: from 26 s (20 atoms, 32 k-points, light settings) to 2.0 min (40 atoms, 16 k-points, spin-polarised, light settings) on 4 vCPUs (Intel Xeon), summing to 11 min.", "r²SCAN+U single point, 2 runs (spin-polarised): 37 s (20 atoms, 6×6×6 k-mesh) and 50 s (40 atoms, 108 k-points) on 16 vCPUs (Intel Xeon).", "r²SCAN+U search for the lowest filling of the orbitals, 2 runs (spin-polarised, light settings): 37 s (40 atoms, 4 k-points) and 2.0 min (20 atoms, 2×2×2 k-mesh) on 4 vCPUs (Intel Xeon).", "r²SCAN+U relaxation (20 atoms, 32 k-points, spin-polarised, 5 steps): 23 s on 16 vCPUs (AMD EPYC).", "r²SCAN+U single point with band energies, 3 runs (40 atoms, spin-polarised): from 57 s (3×3×3 k-mesh, bands at 8 k-points) to 89 s (108 k-points, bands at 27 k-points) on 16 vCPUs (Intel Xeon), summing to 3.8 min.", "r²SCAN+U+SOC single point with band energies (40 atoms, 3×3×3 k-mesh, bands at 8 k-points): 14 min on 16 vCPUs (Intel Xeon).", "Together these used 6.3 vCPU-hours."]}}